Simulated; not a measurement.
{"formula": "C22H32N6O6", "space_group": "P-1", "property": "refractive index and optical absorption", "method": {"name": "r²SCAN+rVV10 by independent particles, moved to HSE06's gap, without excitons, local fields, phonons or spin–orbit coupling", "program": "dft", "known_error": "In our tests on three crystals of molecules or rare-gas atoms the refractive index was 6 to 9% too high, partly because their relaxed cells are denser than the measured ones."}, "notes": ["Local fields, which are strong in a molecule or a molecular ion, would lower the index most along its bonds, and can halve the birefringence, though they hardly changed a carbonate's.", "The onsets rest on HSE06's gap, which is too narrow in such crystals, and leave out excitons, which lower a real edge and so take back much of that error, or reverse it. In our two tests, that gap lay 0.3 and 0.4 eV above the measured edge of absorption.", "Coordinates of k are in the reciprocal axes of the conventional cell.", "The remaining notes are on the crystal's structure and ground state.", "In a crystal of molecules, the gap in r²SCAN+rVV10 was typically 35 to 45% narrower than by G₀W₀ in our tests."], "values": {"refractive_index_at_long_wavelengths": 1.7, "electronic_permittivity": 2.88, "refractive_index_at_589_nm": 1.73, "refractive_index_at_589_nm_by_polarisation": {"at 39° from c": 1.53, "at 27° from b": 1.79, "at 44° from a": 1.85}, "birefringence_at_long_wavelengths": 0.284, "birefringence_at_589_nm": 0.317, "abbe_number": 30, "onset_of_direct_absorption_at_1_per_μm_eV": 4.25, "onset_above_band_gap_eV": 0.01, "onset_of_direct_absorption_at_10_per_μm_eV": 4.31, "direct_absorption_at_589_nm_per_μm": 0, "efficiency_of_an_ideal_solar_cell_0.5_μm_thick_by_direct_absorption_percent": 0.0}, "structure": {"cell": {"a": 6.649, "b": 7.024, "c": 12.278, "alpha": 105.99, "beta": 94.53, "gamma": 96.74}, "sites": [["C", "2i", 0.0435, 0.1464, 0.1675], ["C", "2i", 0.2073, 0.0469, 0.1065], ["C", "2i", 0.2098, 0.828, 0.1001], ["C", "2i", 0.2585, 0.3111, 0.7226], ["C", "2i", 0.2733, 0.7739, 0.4254], ["C", "2i", 0.3912, 0.753, 0.0414], ["C", "2i", 0.3846, 0.611, 0.6946], ["C", "2i", 0.4047, 0.5324, 0.0261], ["C", "2i", 0.416, 0.2207, 0.6727], ["C", "2i", 0.4373, 0.6684, 0.3688], ["C", "2i", 0.4538, 0.4678, 0.3571], ["H", "2i", 0.0409, 0.827, 0.615], ["H", "2i", 0.0667, 0.6029, 0.7898], ["H", "2i", 0.0706, 0.1622, 0.5059], ["H", "2i", 0.0677, 0.7375, 0.0534], ["H", "2i", 0.1529, 0.5192, 0.468], ["H", "2i", 0.1423, 0.2275, 0.7554], ["H", "2i", 0.1967, 0.0689, 0.0214], ["H", "2i", 0.2184, 0.8108, 0.1863], ["H", "2i", 0.2685, 0.4412, 0.9721], ["H", "2i", 0.3527, 0.1367, 0.1488], ["H", "2i", 0.345, 0.3702, 0.3859], ["H", "2i", 0.365, 0.7664, 0.7068], ["H", "2i", 0.3841, 0.7807, 0.9575], ["H", "2i", 0.4002, 0.5008, 0.1085], ["H", "2i", 0.4261, 0.0651, 0.6651], ["H", "2i", 0.4674, 0.1566, 0.9098], ["O", "2i", 0.0535, 0.3357, 0.1703], ["O", "2i", 0.0863, 0.9383, 0.789], ["O", "2i", 0.2545, 0.946, 0.4247], ["N", "2i", 0.0109, 0.2569, 0.4669], ["N", "2i", 0.1533, 0.6688, 0.4782], ["N", "2i", 0.2431, 0.5032, 0.733]], "relaxed_in": "r²SCAN+rVV10", "starting_structure": "a measured one from the Crystallography Open Database"}, "ground_state": {"method": "r²SCAN+rVV10", "program": "dft", "energy_above_hull_meV_per_atom": 169, "magnetic_order": "none"}, "notes_on_the_results": {"notes": ["Every transition is moved up by 1.02 eV, which makes the least direct gap 4.24 eV, as in HSE06. That is also its band gap.", "The transition across r²SCAN+rVV10's least direct gap, at the zone-boundary point k = (0, 0, 0.5), is forbidden or nearly so: its Kane energy 2|p|²/m is under 0.01 eV. The first transition at that point whose mean Kane energy is 1 eV or more lies 2.13 eV higher. But absorption is strong just above that gap, so the transition across the least direct gap doesn't describe the edge.", "Some polarisation reaches 1 per μm at 4.24 eV, and at 4.33 eV all of them do, a spread of 0.09 eV. The first polarisation lies at 40° from b and the last at 50° from c, 80° apart.", "Up to 11 eV, the mean ε₂, smoothed by 0.1 eV, has 5 peaks, of which the lowest in energy and the most prominent are 0.68 at 4.4 eV, 0.84 at 4.7 eV, 3.0 at 6.3 eV and 1.6 at 8.0 eV.", "The remaining notes are on the crystal's structure and ground state.", "Its volume ends 7% smaller than in the measured structure from which it began. The calculation leaves out thermal and zero-point expansion."]}, "run_times": {"this_property": ["HSE06 single point with band energies (66 atoms, 12 k-points, bands at 6 k-points): 19 s on 16 vCPUs (AMD EPYC).", "r²SCAN+rVV10 single point with independent-particle optics (66 atoms, 36 k-points, 18-point k-mesh for the optics, 236 bands, k·p interpolation between the k-points): 35 s on 16 vCPUs (AMD EPYC).", "r²SCAN+rVV10 single point with independent-particle optics (66 atoms, 36 k-points, 1 k-point for the optics, 88 empty bands): 59 s on 16 vCPUs (Intel Xeon).", "Together these used 30 vCPU-minutes."]}}